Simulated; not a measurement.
{"formula": "MnRu4Al5", "space_group": "P4/mmm", "property": "magnetic ground state among collinear orders", "method": {"name": "r²SCAN", "program": "dft", "known_error": "On metals of V to Ni other than oxides and halides in our tests, it told rightly whether a magnet has a net moment or is an antiferromagnet in 82 of 96, made strong magnets' net moments 14% too large on average, and gave moments to 13 of 22 that have no magnetic order. Its competing phases and elements may have used any of our builds. Put on one zero, their energies agreed within 0.13 meV per atom in nine of ten, but about one magnetic run in fifty ended in another state."}, "notes": ["The moments are spins alone, and a site's is that within a sphere whose radius is about 0.4 of its atom's shortest bond.", "A label such as Ru1 counts that element's sites, in the structure's order.", "Plain r²SCAN's moments in the antiferromagnetic metals that we tested were about right where the measured ones are large, but 1 to 2 μB too high where those are about 2 μB or less. Plain r²SCAN also gives moments, small or large, to many metals that have no magnetic order."], "caution": "Some of these results are doubtful; see the notes after them.", "values": {"magnetic_order": "antiferromagnetic", "kind_of_order_is_decided_in_this_method": true, "net_moment_μB_per_formula_unit": 0.0, "site_moments_μB": {"Mn": [3.56, -3.56], "Ru1": [0.12, -0.12]}, "list_of_orders": [{"order": "spins opposed in all of the Mn–Mn pairs at 3.02 Å, none at 4.27 Å and half at 14.68 Å", "energy_meV_per_magnetic_atom": -67}, {"order": "the ground state's order (spins opposed in all of the Mn–Mn pairs at 3.02 Å, none at 4.27 Å and none at 14.68 Å)", "energy_meV_per_magnetic_atom": -62}, {"order": "spins opposed in all of the Mn–Mn pairs at 3.02 Å, none at 4.27 Å and all at 14.68 Å", "energy_meV_per_magnetic_atom": -56}, {"order": "spins opposed in half of the Mn–Mn pairs at 3.02 Å, half at 4.27 Å and none at 14.68 Å", "energy_meV_per_magnetic_atom": -53}, {"order": "parallel spins", "energy_meV_per_magnetic_atom": 0}]}, "structure": {"cell": {"a": 3.025, "c": 14.723}, "sites": [["Mn", "1a", 0, 0, 0], ["Ru", "2g", 0, 0, 0.1964], ["Ru", "2g", 0, 0, 0.3994], ["Al", "1d", 0.5, 0.5, 0.5], ["Al", "2h", 0.5, 0.5, 0.1091], ["Al", "2h", 0.5, 0.5, 0.3006]], "relaxed_in": "r²SCAN", "starting_structure": "a calculated one from the Alexandria database"}, "ground_state": {"method": "r²SCAN", "program": "dft", "energy_above_hull_meV_per_atom": 52}, "notes_on_the_results": {"notes": ["By their coarse meshes of k-points, the list's energies can be several meV off.", "Spins are opposed in all of the Mn–Mn pairs at 3.02 Å and in none at 4.28 Å. The spins form alternating (110) layers, 2.1 Å apart.", "This is the lowest state found from eight collinear starts. The list's distances and energies, per Mn, are from rougher runs with fewer k-points, on the structure relaxed from parallel spins. With the two compared states relaxed and with the full k-points, this state lies 69 meV per Mn below parallel spins. The order that is lowest in the list ends 2.7 meV per Mn above this one. The list leaves out further states, from −19.9 up."]}}